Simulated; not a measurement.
{"formula": "SiS2", "space_group": "P2_1/c", "property": "point defect", "of": {"defect": "Si on S's site", "site": ["S", "4e", 0.4054, 0.1372, 0.5843]}, "method": {"name": "HSE06 supercell at one k-point, with the atoms held where r²SCAN left them after a search in PBEsol, and corrected for its size", "program": "VASP 6.6.1, with our DFT code for the band gap and the permittivities, and pydefect 0.10.1 for the correction"}, "notes": ["VASP then ran HSE06 on six of the defect's structures and on the perfect cell, with the atoms held. Those are the states that were stable in r²SCAN or might become so, and the hybrid hasn't tested any other charge. The valence-band top is the perfect cell's highest level, moved by r²SCAN's step from its k-point to the true top, and the gap of 3.9 eV is HSE06's by our DFT code.", "Only the nearest neighbours are listed, so longer bonds may be left out.", "The remaining notes are on the crystal's structure and ground state.", "The gap in r²SCAN is typically 20 to 30% too narrow, by our tests."], "caution": "Some of these results are doubtful; see the notes after them.", "values": {"host_band_gap_eV": 3.86, "stable_charges": [2, 1, 0, -1], "transition_levels": [{"charges": "+2/+1", "above_valence_band_eV": 0.97, "below_conduction_band_eV": 2.89}, {"charges": "+1/0", "above_valence_band_eV": 1.22, "below_conduction_band_eV": 2.64}, {"charges": "0/-1", "above_valence_band_eV": 2.87, "below_conduction_band_eV": 0.99}]}, "structure": {"cell": {"a": 7.39, "b": 7.52, "c": 15.081, "beta": 101.89}, "sites": [["Si", "4e", 0.0591, 0.1406, 0.3365], ["Si", "4e", 0.1966, 0.1294, 0.6645], ["Si", "4e", 0.3653, 0.1295, 0.0009], ["S", "4e", 0.0863, 0.611, 0.9036], ["S", "4e", 0.0894, 0.1276, 0.921], ["S", "4e", 0.2242, 0.6228, 0.2308], ["S", "4e", 0.2554, 0.1409, 0.2495], ["S", "4e", 0.4054, 0.1372, 0.5843], ["S", "4e", 0.4143, 0.6184, 0.5713]], "relaxed_in": "r²SCAN", "starting_structure": "a calculated one from the Materials Project"}, "ground_state": {"method": "r²SCAN", "program": "our DFT code", "energy_above_hull_meV_per_atom": 18, "magnetic_order": "none"}, "notes_on_the_results": {"notes": ["Charges from +2 to −2 were calculated, in a supercell of 72 atoms whose images lie 10.5 Å apart. There, at one mean-value k-point, away from Γ, VASP relaxed 18 defect structures with PBEsol, and then, with r²SCAN, the best at each charge that the defect held. A relaxation stops, often at its first step in the second functional, once it is predicted to gain under 4 meV more in the first or 8 meV in the second, and that gain is counted. One that runs out of steps may have up to 50 meV left. The size correction (after Kumagai and Oba) uses a static permittivity of 5.5 to 6.4 by axis. Of three sites it is on the one that is lowest at a charge of −2, by 0.30 and 0.59 eV in PBEsol. Its other charges were started only there, and on another site its levels may differ. Of the six sites that S has, only three were calculated.", "As the Fermi level rises through the gap, the defect's charge goes from +2 to +1, then 0, then −1. (+2/+1) lies 0.97 eV above the valence-band top and 2.89 eV below the conduction-band bottom. (+1/0) lies 1.22 eV above the valence-band top and 2.64 eV below the conduction-band bottom. (0/−1) lies 2.87 eV above the valence-band top and 0.99 eV below the conduction-band bottom.", "Counting from the valence-band top, the study from r²SCAN's energies, in the same gap, has (+2/+1) at 0.91 eV; (+1/0) at 1.29 eV; (0/−1) at 2.74 eV.", "At a charge of −1, with one unpaired electron and 69% of the atoms' spin on one Si, it has 2 Si at 2.31 Å, where S had 2 Si at 2.15 Å, and lies 0.4 Å off the site. At a charge of 0, it has 2 Si at 2.25 to 2.34 Å and 1 S at 2.37 Å, where S had 2 Si at 2.15 Å, and lies 0.8 Å off the site. At a charge of +1, with one unpaired electron and 49% of the atoms' spin on one Si, it has 2 Si at 2.26 to 2.35 Å and 1 S at 2.31 Å, where S had 2 Si at 2.15 Å, and lies 1.1 Å off the site. At a charge of +2, it has 2 S at 2.26 to 2.33 Å and 2 Si at 2.29 to 2.38 Å, where S had 2 Si at 2.15 Å, and lies 1.5 Å off the site.", "HSE06 often makes so wide a gap too narrow, by a few tenths of an eV or, in the widest, by over 2 eV, so levels may lie further from one edge or both than is given, and one just inside the true gap may be missed.", "The remaining notes are on the crystal's structure and ground state.", "The crystal lies 18 meV per atom above another structure of this formula, one built by analogy with a form of GeS₂, in space group P2_1/c too, whose strongest bonds, judged by their lengths, form layers.", "Another structure of this formula, a measured one (COD 1010272) in space group Ibam, whose strongest bonds, judged by their lengths, form chains, lies 16 meV per atom below the crystal."], "on_the_method": {"known_error": "This sort of defect wasn't checked systematically, but donors' levels deeper than 0.1 eV were 0.3 eV from measured ones on average, and anion vacancies' 0.5 eV."}}, "run_times": {"this_property": ["Our DFT code, r²SCAN single point (36 atoms, 12 k-points): 10 s on 4 vCPUs (AMD EPYC).", "Our DFT code, HSE06 single point with band energies (36 atoms, 9 k-points, bands at 1 k-point): 1.7 min on 32 vCPUs (AMD EPYC).", "Our DFT code, r²SCAN single point with band energies (36 atoms, 24 k-points, bands at 4 k-points): 14 s on 16 vCPUs (AMD EPYC).", "Our DFT code, r²SCAN DFPT Γ-point phonons, permittivity and Born charges with their ground state (36 atoms, 12 k-points, further k-points of its own for the field's response): 2.0 min on 16 vCPUs (AMD EPYC).", "pydefect, finite-size charge corrections, 32 runs: 2 to 6 s each on 4 vCPUs (AMD EPYC), summing to 93 s.", "Its runs, timed or not, include those on the perfect crystal, and the semilocal search for the defect's structures."]}}